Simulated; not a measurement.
{"formula": "PbMgCr2O8", "space_group": "P-3m1", "property": "spin–orbit splittings at the band edges", "method": {"name": "r²SCAN with spin–orbit coupling", "program": "dft", "known_error": "In our tests on 11 semiconductors with no atom heavier than tellurium, r²SCAN's split-off energies were typically 5% under the measured ones (in Carrier and Wei, arXiv:cond-mat/0403409), while its gaps are usually too narrow, and its spin splittings have had only one test against measurement (Sakano et al., arXiv:1205.3005)."}, "notes": ["The bands, and so the gap, were made self-consistent with spin–orbit coupling, with no atom moved.", "The crystal has an inversion, which with time reversal keeps every level twofold, so no band's spins are split.", "The remaining notes are on the crystal's structure and ground state.", "In a chromate or an alkali metal's vanadate, the gap in r²SCAN can be too wide, as four were by 15 to 23% in our tests.", "With spin–orbit coupling a gap in r²SCAN is usually too narrow, so it needn't be nearer the real one than the gap without."], "values": {"r²SCAN_gap_without_the_coupling_eV": 2.57, "r²SCAN_gap_with_the_coupling_eV": 2.42, "valence_top_at": "Γ", "conduction_bottom_at": "A", "valence_spin_splitting_meV": 0, "valence_spin_splitting_coefficient_α_eV_Å": 0, "conduction_spin_splitting_meV": 0, "conduction_spin_splitting_coefficient_α_eV_Å": 0}, "structure": {"cell": {"a": 5.457, "c": 6.786}, "sites": [["Pb", "1a", 0, 0, 0], ["Mg", "1b", 0, 0, 0.5], ["Cr", "2d", "1/3", "2/3", 0.2308], ["O", "2d", "1/3", "2/3", 0.9932], ["O", "6i", 0.1676, 0.8324, 0.3063]], "relaxed_in": "r²SCAN", "starting_structure": "a calculated one from the Alexandria database"}, "ground_state": {"method": "r²SCAN", "program": "dft", "energy_above_hull_meV_per_atom": 24, "magnetic_order": "none"}, "notes_on_the_results": {"notes": ["Without the coupling, neither edge is a threefold level that lies clear of the other bands, so no split-off energy is given."]}, "run_times": {"this_property": ["r²SCAN+SOC single point with band energies (12 atoms, 72 k-points, with a search for the band edges over many further k-points): 13 s on 16 vCPUs (Intel Xeon)."]}}